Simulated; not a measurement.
{"formula": "NbFeGa", "space_group": "Imma", "property": "relaxed structure and formation energy", "method": {"name": "r²SCAN", "program": "dft", "known_error": "On magnetic metals in our tests, it missed measured formation enthalpies by 0.08 eV per atom and volumes by 2% on average. Its competing phases and elements may have used any of our builds. Put on one zero, their energies agreed within 0.13 meV per atom in nine of ten, but about one magnetic run in fifty ended in another state."}, "notes": ["A learned potential took the relaxation's first steps, and DFT finished it. No distortion of lower symmetry was looked for, except any that an order of spins or orbitals brings, so the crystal may be unstable against one.", "The hull is built from a list of measured and predicted phases of these elements, in the same method. Most of those were relaxed by a learned potential and then loosely by DFT, which in a few left the potential's cell as it was.", "In our tests the cohesive energies of 22 transition metals missed by 0.4 eV per atom on average, and a compound carries its elements' errors in proportion.", "The states at the Fermi level are averaged over about 0.1 eV.", "The formation energy is relative to bcc Nb, ferromagnetic bcc Fe and α-Ga.", "Our list of phases has no other structure of this formula, so none was compared.", "r²SCAN puts the magnetic metals Cr, Fe and Co too low in energy beside many of their compounds, so one that has been made can seem unstable, most of all where that element is among its competing phases. In our tests, the formation energies of CoSb, Co₂P, Zr₂Co, HfCo₂, FeGe, FeSi and Cr₃Si lay about 0.1 to 0.2 eV per atom above measured ones, but those of Pt's alloys with Cr or Fe (CrPt₃, FePt, FePt₃ and Fe₃Pt) lay about as far below.", "r²SCAN can give a metal moments that are too large, or that the real one lacks, and can choose the wrong order."], "structure": {"cell": {"a": 4.879, "b": 5.056, "c": 7.01}, "sites": [["Nb", "4e", 0, 0.25, 0.6264], ["Fe", "4c", 0.25, 0.25, 0.25], ["Ga", "4a", 0, 0, 0]], "relaxed_in": "r²SCAN", "before_relaxation": {"source": "a calculated one from the Alexandria database", "space_group": "Imma", "cell": {"a": 4.894, "b": 5.078, "c": 6.981}, "sites": [["Nb", "4e", 0, 0.25, 0.6249], ["Fe", "4c", 0.25, 0.25, 0.25], ["Ga", "4a", 0, 0, 0]]}}, "values": {"formation_energy_eV_per_atom": -0.284, "energy_above_hull_meV_per_atom": 22, "cohesive_energy_eV_per_atom": 4.93, "band_gap_eV": 0.0, "states_at_fermi_level_per_eV_per_atom": 0.54, "unenhanced_sommerfeld_coefficient_mJ_per_K2_per_mol_of_atoms": 1.28, "density_g_per_cm3": 8.39, "volume_Å3_per_atom": 14.41, "magnetic_order": "ferromagnetic", "kind_of_order_is_decided_in_this_method": true, "net_moment_μB_per_formula_unit": 2.35, "dimensions_of_bonding": 3, "is_polar": false, "nearest_neighbours_Å": {"Fe–Fe": 2.44, "Fe–Ga": 2.48, "Nb–Ga": 2.89}, "neighbours": {"Nb": "6 Ga (4 at 2.89 and 2 at 2.91 Å), 6 Fe (2 at 2.91 and 4 at 2.94 Å) and 4 Nb (2 at 2.99 and 2 at 3.09 Å)", "Fe": "2 Fe at 2.44 Å, 4 Ga at 2.48 Å and 6 Nb (2 at 2.91 and 4 at 2.94 Å) [icosahedron]", "Ga": "4 Fe at 2.48 Å, 2 Ga at 2.53 Å and 6 Nb (4 at 2.89 and 2 at 2.91 Å) [icosahedron]"}, "lowest_mixture_of_other_formulas": [{"formula": "Nb3Ga2", "space_group": "P4/mbm", "share_of_atoms": 0.556, "formation_energy_eV_per_atom": -0.449, "structure_is_from": "the Materials Project"}, {"formula": "Fe3Ga", "space_group": "Pm-3m", "share_of_atoms": 0.444, "formation_energy_eV_per_atom": -0.126, "structure_is_from": "the Materials Project"}], "energy_above_that_mixture_meV_per_atom": 22}, "run_times": {"relaxation_and_ground_state": ["The learned potential PET-OMat, first guess at the structure, which DFT may not use (6 atoms): 8 s on 4 vCPUs (AMD EPYC).", "r²SCAN single point, 6 runs (6 atoms): from 8 s (5×5×5 k-mesh, spin-polarised) to 43 s (1,024 k-points, spin-polarised) on 4 vCPUs, summing to 2.0 min.", "r²SCAN single point, 10 runs (spin-polarised): from 10 s (12 atoms, 256 k-points, light settings) to 28 s (24 atoms, 256 k-points) on 16 vCPUs (AMD EPYC), summing to 2.8 min.", "r²SCAN relaxation, 4 runs (spin-polarised): from 14 s (6 atoms, 8×8×8 k-mesh, 6 steps) to 57 s (12 atoms, 216 k-points, 13 steps) on 16 vCPUs (AMD EPYC), summing to 1.8 min.", "r²SCAN single point with band energies (6 atoms, 1,024 k-points, bands at 369 k-points, spin-polarised): 15 s on 16 vCPUs (AMD EPYC).", "Together these used 87 vCPU-minutes."]}}